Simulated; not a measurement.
{"formula": "LaNiPdGa2", "space_group": "P4/nmm", "property": "electric field gradients and quadrupole couplings", "method": {"name": "r²SCAN", "program": "our DFT code", "known_error": "In our tests on 74 crystals, 83 quadrupole couplings of various elements lay typically 10% from the measured ones, and within 25% four times in five, though small ones can be far off."}, "notes": ["The gradients are for atoms at rest. Vzz is the tensor's principal value of largest size. A coupling is the size of eQVzz/h, for the isotope's tabulated quadrupole moment Q (Stone, IAEA, INDC(NDS)-0833, 2021). A site's number counts its element's sites in the structure's order.", "The gradient at Pd is what is left of large parts that cancel. In our repeats of gradients over 0.3 × 10²¹ V/m² that passed our other checks, our DFT code's and VASP's sizes differed by over a quarter at 3 of 36 sites of Pd and 12 of 55 of Pt.", "The gradient at Ni is less sure than the known error says. In our repeats of gradients over 0.3 × 10²¹ V/m² that passed our other checks, our DFT code's and VASP's sizes differed by over a quarter at 17 of 48 sites of Ni and 12 of 44 of Ir, against 4% of all others."], "caution": "Some of these results are doubtful; see the notes after them.", "values": {"sites": {"La": {"Vzz_1e21_V_per_m2": 2.76, "asymmetry": 0.0, "isotope": "139La", "quadrupole_coupling_size_MHz": 13.8, "highest_NQR_line_MHz": 2.95}, "Ni": {"Vzz_1e21_V_per_m2": -1.52, "asymmetry": 0.0, "isotope": "61Ni", "quadrupole_coupling_size_MHz": 5.97, "highest_NQR_line_MHz": 2.98}, "Pd": {"Vzz_1e21_V_per_m2": 4.28, "asymmetry": 0.0, "isotope": "105Pd", "quadrupole_coupling_size_MHz": 68.3, "highest_NQR_line_MHz": 20.5}, "Ga1": {"Vzz_1e21_V_per_m2": -2.75, "asymmetry": 0.0, "Vzz_axis": "along c", "isotope": "69Ga", "quadrupole_coupling_size_MHz": 11.4, "highest_NQR_line_MHz": 5.68}, "Ga2": {"Vzz_1e21_V_per_m2": -4.33, "asymmetry": 0.0, "Vzz_axis": "along c (towards a neighbouring Ni)", "isotope": "69Ga", "quadrupole_coupling_size_MHz": 17.9, "highest_NQR_line_MHz": 8.95}}}, "structure": {"origin_choice": 2, "cell": {"a": 4.267, "c": 10.058}, "sites": [["La", "2c", 0.25, 0.25, 0.2604], ["Ni", "2c", 0.25, 0.25, 0.6235], ["Pd", "2a", 0.75, 0.25, 0], ["Ga", "2b", 0.75, 0.25, 0.5], ["Ga", "2c", 0.25, 0.25, 0.8616]], "relaxed_in": "r²SCAN", "starting_structure": "a guess, made by putting other elements into another crystal's structure, and relaxing or resizing it with learned potentials"}, "ground_state": {"method": "r²SCAN", "program": "our DFT code", "energy_above_hull_meV_per_atom": 4, "magnetic_order": "none"}, "notes_on_the_results": {"notes": ["By Löwdin's projections, Ga1's p orbital along the axis of Vzz holds 0.83 electrons, and the two across it 0.75 each on average; Ga2's p orbital along the axis of Vzz holds 0.82 electrons, and the two across it 0.74 each on average. These counts move charge from anions to cations, so they compare only between sites with like neighbours, and to about 0.03 electron. In our tests an imbalance of under 0.2 electron followed the gradient poorly.", "At La, Ni and Pd, a coarser mesh of k-points may change the gradient by up to a quarter, or by 0.04 × 10²¹ V/m² where it is small."]}, "run_times": {"this_property": ["Our DFT code, r²SCAN single point with electric field gradients (10 atoms, 2,250 k-points): 28 s on 16 vCPUs (AMD EPYC).", "Our DFT code, r²SCAN single point with electric field gradients (10 atoms, 1,024 k-points): 51 s on 4 vCPUs (AMD EPYC).", "Our DFT code, r²SCAN single point (10 atoms, 486 k-points): 37 s on 4 vCPUs (AMD EPYC).", "Together these used 13 vCPU-minutes."]}}